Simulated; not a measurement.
{"formula": "PdZrF6", "space_group": "Fm-3m", "property": "refractive index and optical absorption", "method": {"name": "r²SCAN by independent particles, moved to HSE06's gap, without excitons, local fields, phonons or spin–orbit coupling", "program": "dft", "known_error": "We have no test on magnets, and in our tests on 54 other crystals with direct gaps over 1.2 eV, it missed the refractive index measured below the gap by 3% on average."}, "notes": ["In a magnet one shift for all transitions is crude, and those within an ion's own shell, which colour many such crystals, are missing. Its magnetic order, with its orbitals, has less symmetry than the given structure, and so adds to any difference between polarisations. Domains, or warmth, would average that part out.", "The onsets share the error of HSE06's gap. In our one test on a magnet of a 4d or 5d metal HSE06's gap was about 2 eV wider than the measured one, and in 44 magnetic insulators of 3d metals it missed by 0.7 eV on average.", "The remaining notes are on the crystal's structure and ground state.", "r²SCAN can choose the wrong magnetic order, or give one to a crystal that really has none."], "caution": "The crystal's structure or ground state is in some doubt; see the notes after the results.", "values": {"refractive_index_at_long_wavelengths": 1.49, "electronic_permittivity": 2.22, "refractive_index_at_589_nm": 1.51, "abbe_number": 35, "onset_of_direct_absorption_at_1_per_μm_eV": 4.53, "onset_above_band_gap_eV": 0.0, "onset_of_direct_absorption_at_10_per_μm_eV": 4.58, "direct_absorption_at_589_nm_per_μm": 0, "efficiency_of_an_ideal_solar_cell_0.5_μm_thick_by_direct_absorption_percent": 0.0}, "structure": {"cell": {"a": 8.348}, "sites": [["Pd", "4a", 0, 0, 0], ["Zr", "4b", 0.5, 0.5, 0.5], ["F", "24e", 0.2591, 0, 0]], "relaxed_in": "r²SCAN", "starting_structure": "a calculated one from the Alexandria database"}, "ground_state": {"method": "r²SCAN", "program": "dft", "energy_above_hull_meV_per_atom": 46, "magnetic_order": "antiferromagnetic"}, "notes_on_the_results": {"notes": ["Every transition is moved up by 1.85 eV, which makes the least direct gap 4.53 eV, as in HSE06. That is also its band gap.", "The transition across r²SCAN's least direct gap is weak: its Kane energy 2|p|²/m is 0.06 eV, as a mean over polarisations. No transition at that point up to 3.0 eV higher has a mean Kane energy of 1 eV. But absorption is strong just above that gap, so the transition across the least direct gap doesn't describe the edge.", "The polarisations' onsets lie close together: their spread, from where one reaches 1 per μm to where all do, is 0.01 eV.", "Up to 12 eV, the mean ε₂, smoothed by 0.1 eV, has 6 peaks, of which the lowest in energy and the most prominent are 2.3 at 4.7 eV, 1.8 at 7.7 eV, 3.9 at 8.3 eV and 4.4 at 10.3 eV.", "The remaining notes are on the crystal's structure and ground state.", "Another structure of this formula, one from the Materials Project in space group R-3, lies 6 meV per atom below the crystal.", "Without a U, the gap in r²SCAN of a compound with moments on an open d shell can be several times too narrow."]}, "run_times": {"this_property": ["HSE06 single point with band energies (16 atoms, 36 k-points, bands at 3 k-points, spin-polarised): 40 s on 16 vCPUs (AMD EPYC).", "r²SCAN single point with independent-particle optics (16 atoms, 256 k-points, 150 bands, k·p interpolation between the k-points, spin-polarised): 46 s on 16 vCPUs (AMD EPYC).", "r²SCAN single point with independent-particle optics (16 atoms, 256 k-points, 1 k-point for the optics, 49 empty bands, spin-polarised): 26 s on 16 vCPUs (AMD EPYC).", "Together these used 30 vCPU-minutes."]}}